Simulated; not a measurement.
{"formula": "LiBaBO3", "space_group": "P2_1/c", "property": "dielectric response", "method": {"name": "r²SCAN perturbation theory, at 0 K", "program": "dft", "known_error": "In our tests against measurements, in r²SCAN, electronic permittivities of main-group and closed-shell compounds were typically 4% too high (65 crystals), and static ones under 20 were 4% off (85, mostly measured at room temperature)."}, "notes": ["The indices and the reflectance, at normal incidence, hold well below the gap and above the vibrations, and the polarisability is by Clausius and Mossotti's relation. A single permittivity is a mean over directions, and the single index and the reflectance follow from the mean electronic permittivity. The principal indices are listed lowest first, and the birefringence is their spread.", "Tensors have x along a and y in the plane of a and b, and a Born tensor is that of the atom at its site's listed position, with a row for each direction of the field. An element's sites are numbered in the structure's order.", "The listed frequencies are harmonic, at Γ and transverse, with each degenerate set given once. Stability away from Γ wasn't calculated.", "The remaining notes are on the crystal's structure and ground state.", "The gap in r²SCAN is typically 20 to 30% too narrow, by our tests."], "structure": {"cell": {"a": 6.479, "b": 7.114, "c": 7.414, "beta": 117.75}, "sites": [["Li", "4e", 0.0957, 0.071, 0.1974], ["Ba", "4e", 0.3239, 0.6394, 0.1644], ["B", "4e", 0.2104, 0.1635, 0.9172], ["O", "4e", 0.0136, 0.1624, 0.7277], ["O", "4e", 0.2566, 0.0054, 0.0381], ["O", "4e", 0.354, 0.1818, 0.4758]], "relaxed_in": "r²SCAN", "starting_structure": "a measured one from the Crystallography Open Database"}, "values": {"static_permittivity": 10.7, "electronic_permittivity": 3.04, "ionic_permittivity": 7.69, "refractive_index": 1.74, "principal_refractive_indices": [1.699, 1.746, 1.783], "birefringence": 0.085, "reflectance_below_the_gap": 0.073, "electronic_polarisability_Å3_per_formula_unit": 7.3, "static_permittivity_tensor": [[11.1, 0, 0.6], [0, 9.9, 0], [0.6, 0, 11.2]], "electronic_permittivity_tensor": [[2.94, 0, 0.12], [0, 3.05, 0], [0.12, 0, 3.12]], "born_charges_e": [{"site": "Li", "mean": 1.0, "tensor": [[1.02, 0.09, 0.02], [0.08, 0.98, 0.14], [0.01, 0.13, 0.99]]}, {"site": "Ba", "mean": 2.72, "tensor": [[2.6, -0.05, 0.1], [-0.04, 2.7, -0.06], [0.1, -0.12, 2.87]]}, {"site": "B", "mean": 1.93, "tensor": [[1.18, 0.71, 0.84], [0.76, 2.31, -0.37], [0.79, -0.29, 2.29]]}, {"site": "O1", "mean": -1.88, "tensor": [[-1.65, 0.05, -0.63], [0, -1.5, 0.03], [-0.55, -0.01, -2.5]]}, {"site": "O2", "mean": -1.86, "tensor": [[-1.39, -0.19, -0.17], [-0.21, -2.29, 0.45], [-0.15, 0.45, -1.92]]}, {"site": "O3", "mean": -1.9, "tensor": [[-1.76, 0.4, -0.17], [0.4, -2.21, 0.17], [-0.2, 0.19, -1.73]]}], "infrared_active_frequencies_cm-1": [91, 104, 115, 128, 131, 153, 166, 182, 199, 216, 218, 228, 236, 247, 264, 298, 308, 464, 471, 494, 496, 588, 593, 596, 613, 762, 769, 915, 916, 1219, 1224, 1263, 1265], "permittivity_that_each_adds": [0.0, 0.16, 0.16, 1.97, 0.76, 0.65, 1.34, 0.0, 0.82, 0.12, 0.09, 0.08, 0.12, 0.08, 0.05, 0.05, 0.29, 0.09, 0.25, 0.17, 0.01, 0.0, 0.01, 0.01, 0.0, 0.04, 0.01, 0.0, 0.0, 0.0, 0.19, 0.02, 0.14], "other_optical_frequencies_cm-1": [79, 84, 90, 100, 103, 118, 141, 163, 184, 189, 197, 197, 213, 216, 241, 244, 274, 284, 324, 338, 454, 460, 484, 495, 587, 602, 607, 617, 764, 775, 915, 917, 1208, 1232, 1270, 1294], "highest_polar_longitudinal_frequency_cm-1": 1354}, "ground_state": {"method": "r²SCAN", "program": "dft", "energy_above_hull_meV_per_atom": 0, "magnetic_order": "none"}, "notes_on_the_results": {"notes": ["Of the 7.69 that the ions add to the mean permittivity, 1.97 comes from the vibration at 128 cm⁻¹ (kinetic energy 53% O and 35% Ba), 1.34 from that at 166 cm⁻¹ (67% O and 22% Ba) and 0.82 from that at 199 cm⁻¹ (84% O). The lowest vibration that adds 0.1 or more is at 104 cm⁻¹ (76% Ba and 22% O), and adds 0.16. The polar vibrations' mean frequency, weighted by what each adds and taken over inverse squares, is 159 cm⁻¹.", "The lowest optical vibration's kinetic energy is 98% Ba, and the highest one's 74% B and 26% O.", "The structure's symmetry forbids piezoelectricity."]}, "run_times": {"this_property": ["r²SCAN DFPT Γ-point phonons, permittivity and Born charges with their ground state (24 atoms, 36 k-points, further k-points of its own for the field's response): 39 s on 16 vCPUs (AMD EPYC)."]}}